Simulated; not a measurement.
{"formula": "Ba3Ag9Al2", "space_group": "Immm", "property": "relaxed structure and formation energy", "method": {"name": "r²SCAN", "program": "dft", "known_error": "On alloys and other crystals with few anions or none in our tests, it missed measured formation enthalpies by 0.05 eV per atom and volumes by 1.5% on average. Its competing phases and elements may have used any of our builds. Put on one zero, their energies agreed within 0.13 meV per atom in nine of ten, but about one magnetic run in fifty ended in another state."}, "notes": ["The hull is built from a list of measured and predicted phases of these elements, in the same method. Most of those were relaxed by a learned potential and then loosely by DFT, which in a few left the potential's cell as it was.", "In our tests the cohesive energies of 22 transition metals missed by 0.4 eV per atom on average, and a compound carries its elements' errors in proportion.", "The states at the Fermi level are averaged over about 0.1 eV.", "A label such as Ba1 counts that element's sites, in the structure's order.", "The formation energy is relative to bcc Ba, fcc Ag and fcc Al.", "Our list of phases has no other structure of this formula, so none was compared."], "caution": "Some of these results are doubtful; see the notes after them.", "values": {"formation_energy_eV_per_atom": -0.165, "energy_above_hull_meV_per_atom": 90, "cohesive_energy_eV_per_atom": 2.96, "band_gap_eV": 0.0, "states_at_fermi_level_per_eV_per_atom": 0.48, "unenhanced_sommerfeld_coefficient_mJ_per_K2_per_mol_of_atoms": 1.14, "density_g_per_cm3": 6.81, "volume_Å3_per_atom": 25.01, "magnetic_order": "none", "dimensions_of_bonding": 3, "is_polar": false, "nearest_neighbours_Å": {"Ag–Al": 2.69, "Ag–Ag": 2.78, "Ba–Ag": 3.4}, "neighbours": {"Ba1": "12 Ag (4 at 3.42 and 8 at 4.05 Å), 4 Al at 3.77 Å and 2 Ba at 4.13 Å", "Ba2": "12 Ag at 3.40 to 3.56 Å, 2 Al at 3.67 Å and 1 Ba at 4.13 Å [2 more Ag at 4.12 Å]", "Ag1": "4 Ag at 2.78 Å, 4 Al at 3.46 Å and 4 Ba at 3.55 Å", "Ag2": "2 Al at 2.75 Å, 5 Ag at 2.78 to 2.85 Å and 3 Ba (1 at 3.42 and 2 at 3.56 Å)", "Ag3": "1 Al at 2.69 Å, 5 Ag (2 at 2.80, 1 at 2.82 and 2 at 3.17 Å) and 5 Ba (1 at 3.40, 2 at 3.52 and 2 at 4.05 Å)", "Al": "8 Ag (2 at 2.69, 4 at 2.75 and 2 at 3.46 Å) and 4 Ba (2 at 3.67 and 2 at 3.77 Å)"}, "lowest_mixture_of_other_formulas": [{"formula": "BaAg3Al2", "space_group": "Cmcm", "share_of_atoms": 0.429, "formation_energy_eV_per_atom": -0.292, "structure_is_from": "OQMD"}, {"formula": "BaAg2", "space_group": "P6/mmm", "share_of_atoms": 0.286, "formation_energy_eV_per_atom": -0.291, "structure_is_from": "the Materials Project"}, {"formula": "BaAg5", "space_group": "P6/mmm", "share_of_atoms": 0.286, "formation_energy_eV_per_atom": -0.164, "structure_is_from": "the Materials Project"}], "energy_above_that_mixture_meV_per_atom": 90}, "structure": {"cell": {"a": 4.7, "b": 10.975, "c": 13.576}, "sites": [["Ba", "2a", 0, 0, 0], ["Ba", "4i", 0, 0, 0.3044], ["Ag", "2d", 0.5, 0, 0.5], ["Ag", "8l", 0, 0.283, 0.105], ["Ag", "8l", 0, 0.3094, 0.3119], ["Al", "4h", 0, 0.2311, 0.5]], "relaxed_in": "r²SCAN", "before_relaxation": {"source": "a guess, made by putting other elements into a known structure and scaling its cell", "space_group": "Immm", "cell": {"a": 4.787, "b": 10.091, "c": 14.288}, "sites": [["Ba", "2a", 0, 0, 0], ["Ba", "4i", 0, 0, 0.297], ["Ag", "2d", 0.5, 0, 0.5], ["Ag", "8l", 0, 0.285, 0.1323], ["Ag", "8l", 0, 0.3598, 0.3322], ["Al", "4h", 0, 0.1984, 0.5]]}}, "notes_on_the_results": {"notes": ["DFT reaches this structure both by itself and after a learned potential has taken the relaxation's first steps. No distortion of lower symmetry was looked for, except any that an order of spins or orbitals brings, so the crystal may be unstable against one.", "The crystal's relaxation moved far from the starting structure.", "The BaAg₂ in the mixture lies 7 meV per atom below a measured form, which is in space group Imma (COD 2009180).", "No lower state came from starting with parallel spins."]}, "run_times": {"relaxation_and_ground_state": ["The learned potential PET-MAD, first guess at the structure, which DFT may not use (14 atoms): 19 s on 4 vCPUs (Intel Xeon).", "r²SCAN single point, 3 runs (14 atoms): from 13 s (96 k-points, light settings) to 21 s (45 k-points, spin-polarised) on 4 vCPUs (AMD EPYC), summing to 51 s.", "r²SCAN single point, 3 runs (14 atoms): from 9 s (96 k-points, spin-polarised, light settings) to 15 s (288 k-points) on 16 vCPUs (AMD EPYC), summing to 37 s.", "r²SCAN relaxation, 5 runs (14 atoms): from 8 s (48 k-points, 5 steps) to 21 s (288 k-points, 4 steps) on 16 vCPUs (AMD EPYC), summing to 71 s.", "r²SCAN single point with band energies (14 atoms, 135 k-points, bands at 114 k-points): 17 s on 16 vCPUs (AMD EPYC).", "Together these used 38 vCPU-minutes."]}}